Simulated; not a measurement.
{"formula": "Pd5AlP", "space_group": "P4/mmm", "property": "Bader charges", "method": {"name": "r²SCAN, with Bader's analysis of the density", "program": "our DFT code", "known_error": "In our tests on over 100 crystals, our DFT code's and VASP's mean charges of an element differed by 0.01 e in the median, and by about 0.3 e at most, in perchlorates, where our DFT code's match a calculation with all the electrons."}, "notes": ["Sites are numbered by element in the order of the structure's list, and are given only where an element's atoms differ by 0.05 e or more.", "A Bader charge is not an oxidation state: in a salt it's usually smaller, and in an alloy it also counts how the atoms share the space.", "Our own script averages the atoms' charges, and gives any maximum of the density on a bond between two like atoms of a non-metal or metalloid to those atoms.", "Electrons between the atoms, as in an electride, count as an atom's unless the density has a maximum there."], "structure": {"cell": {"a": 3.896, "c": 6.759}, "sites": [["Pd", "1a", 0, 0, 0], ["Pd", "4i", 0, 0.5, 0.289], ["Al", "1c", 0.5, 0.5, 0], ["P", "1b", 0, 0, 0.5]], "relaxed_in": "r²SCAN", "starting_structure": "a calculated one, made by putting other elements into a structure from the Materials Project or the Crystallography Open Database and relaxing it with the learned potential PET-OMat"}, "values": {"mean_charges_e": {"Pd": -0.35, "Al": 1.72, "P": 0.03}, "charges_of_unlike_sites_e": {"Pd1": -0.59, "Pd2": -0.29}, "mean_basin_volumes_Å3": {"Pd": 16.5, "Al": 7.5, "P": 12.4}}, "ground_state": {"method": "r²SCAN", "program": "our DFT code", "energy_above_hull_meV_per_atom": 0, "magnetic_order": "none"}, "run_times": {"this_property": ["Our DFT code, r²SCAN single point with Bader charges (7 atoms, 810 k-points): 16 s on 4 vCPUs (AMD EPYC)."]}}